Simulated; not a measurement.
{"formula": "Fe2Rh6Pt", "space_group": "C2/m", "property": "orbital make-up of the electronic states", "method": {"name": "r²SCAN, with Löwdin's projections of the states", "program": "our DFT code", "known_error": "In our tests on 61 crystals, our DFT code and VASP agreed within 0.05 eV on a centre and 1 point on a share nine times in ten, but another choice of orbitals often changes a share by 10 to 60% of itself, and typically moves a centre by 0.1 eV, or by 0.3 for an early metal's d and 0.7 for a metal's p."}, "notes": ["Our DFT code projects the states on free atoms' orbitals, made orthogonal by Löwdin's method, and our own script averages over energy, so counts and shares are approximate.", "A shell's centre is the mean energy of the middle 80% of its filled states, over all its element's atoms, and its marks are the means around their 10% and 90% points. Its count includes its share of the bonds, so a formally empty shell has one too.", "Energies are from the Fermi level, and states are counted down to −12 eV. A shell may have gaps between its marks, so its centre is a mean and needn't be a level. Weight in a distant band can pull a mark far out, and the centre too.", "Densities of states are of both spins, and are converged to about 5%, except beside narrow peaks and in dips. Those at the Fermi level are averaged over about 0.1 eV, so beside a steep edge they take in its tail.", "The rest of the states lies in shells that aren't named, such as most elements' outer s, or in no orbital, as between the atoms. Most metals' empty p shells aren't projected on, so their neighbours' counts and shares take in part of that weight.", "These states are calculated without spin–orbit coupling, which would split Pt 5d.", "The remaining notes are on the crystal's structure and ground state.", "r²SCAN puts the magnetic metals Cr, Fe and Co too low in energy beside many of their compounds, so one that has been made can seem unstable, most of all where that element is among its competing phases.", "r²SCAN can give a metal moments that are too large, or that the real one lacks, and can choose the wrong order."], "structure": {"cell": {"a": 8.44, "b": 3.805, "c": 8.046, "beta": 107.94}, "sites": [["Fe", "4i", 0.3324, 0, 0.7758], ["Rh", "4i", -0.0001, 0, 0.667], ["Rh", "4i", 0.3326, 0, 0.446], ["Rh", "4i", 0.3342, 0, 0.1146], ["Pt", "2a", 0, 0, 0]], "relaxed_in": "r²SCAN", "starting_structure": "a calculated one from the Alexandria database"}, "values": {"filled_shells": {"Fe 3d": {"electrons_per_atom": 6.4, "centre_eV": -3.67, "lower_mark_eV": -5.6, "upper_mark_eV": -1.0}, "Rh 4d": {"electrons_per_atom": 8.2, "centre_eV": -2.94, "lower_mark_eV": -5.5, "upper_mark_eV": -0.7}, "Pt 5d": {"electrons_per_atom": 8.9, "centre_eV": -4.07, "lower_mark_eV": -6.0, "upper_mark_eV": -1.2}}, "states_at_the_fermi_level_per_eV_per_atom": 0.93, "mean_states_per_eV_per_atom_in_ranges_from_the_fermi_level": {"−1.5 to 0 eV": 1.22, "−0.3 to 0 eV": 0.97, "0 to 0.3 eV": 0.99, "0 to 1.5 eV": 1.11}, "shares_at_the_fermi_level_percent": {"Rh 4d": 72, "Fe 3d": 12, "Pt 5d": 8, "the rest": 8}, "states_at_the_fermi_level_per_eV_per_atom_of_its_element": {"Fe 3d": 0.49, "Rh 4d": 1.01, "Pt 5d": 0.68}}, "ground_state": {"method": "r²SCAN", "program": "our DFT code", "energy_above_hull_meV_per_atom": 45, "magnetic_order": "antiferromagnetic"}, "notes_on_the_results": {"notes": ["Within 1.5 eV of the Fermi level the density of states, per eV and atom and averaged over about 0.1 eV, is highest (1.41) at −1.45 eV. Within 1.5 eV of the Fermi level it is lowest (0.71) at the upper end of that range."]}, "run_times": {"this_property": ["Our DFT code, r²SCAN single point with density of states (9 atoms, 500 k-points, 3,249-point k-mesh for the density of states, spin-polarised): 3.3 min on 16 vCPUs (AMD EPYC)."]}}